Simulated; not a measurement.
{"series": "Ir adatoms on monolayer MoS₂, under strain", "what_changes": "the biaxial strain", "about": "These values are gathered from the members' own records, and the series may have further members that aren't given here. A pair of members is compared in the methods that have both. The methods disagree on it if two put it in opposite orders, each by more than any stated margin, and it's otherwise too close to tell if one is within that margin. Signs are counted likewise. A percentage is null where the mean size is within the margin. Agreement between methods doesn't show that they're right.", "quantities": [{"quantity": "barrier for hopping, in the easiest direction, in eV", "methods_and_checks": ["Plane-wave PAW in the DFT code. Sites and paths were searched on a learned potential that was corrected to each member's first method, and were converged in every semilocal one, while any hybrid's values are single points. A barrier for hopping is the highest saddle on the lowest route that was found from the adatom's lowest site to a copy of it, less that site's energy. On flat faces, mostly of metals, r²SCAN+rVV10's barriers have a median error of 26% against 87 measurements, which misses our mark of 20%. Only 9 of them weren't on metals."], "members": [{"member": "no strain", "r²SCAN+rVV10": 1.087, "rev-vdW-DF2": 1.058, "PBEsol": 1.165, "HSE06": 1.041}, {"member": "1.5% of biaxial tension", "r²SCAN+rVV10": 0.987, "rev-vdW-DF2": 0.959, "PBEsol": 0.993, "HSE06": 0.986}, {"member": "3% of biaxial tension", "r²SCAN+rVV10": 0.577, "rev-vdW-DF2": 0.581, "PBEsol": 0.652, "HSE06": 0.644}], "agreement": {"margin": 0.02, "all methods": {"on_each_member's_sign": {"agree": 3, "disagree": 0}, "on_each_pair's_order": {"agree": 3, "disagree": 0}}, "rev-vdW-DF2 against r²SCAN+rVV10": {"on_each_member's_sign": {"agree": 3, "disagree": 0}, "on_each_pair's_order": {"agree": 3, "disagree": 0}, "mean_difference": -0.0177, "mean_absolute_difference_as_percent_of_the_mean_size": 2.3, "mean_absolute_difference_in_changes_between_members_as_percent_of_their_mean_size": 6.5}, "PBEsol against r²SCAN+rVV10": {"on_each_member's_sign": {"agree": 3, "disagree": 0}, "on_each_pair's_order": {"agree": 3, "disagree": 0}, "mean_difference": 0.053, "mean_absolute_difference_as_percent_of_the_mean_size": 6.0, "mean_absolute_difference_in_changes_between_members_as_percent_of_their_mean_size": 14.1}, "HSE06 against r²SCAN+rVV10": {"on_each_member's_sign": {"agree": 3, "disagree": 0}, "on_each_pair's_order": {"agree": 3, "disagree": 0}, "mean_difference": 0.00667, "mean_absolute_difference_as_percent_of_the_mean_size": 4.3, "mean_absolute_difference_in_changes_between_members_as_percent_of_their_mean_size": 22.2}}}, {"quantity": "adsorption energy, in eV", "methods_and_checks": ["Plane-wave PAW in the DFT code. Sites and paths were searched on a learned potential that was corrected to each member's first method, and were converged in every semilocal one, while any hybrid's values are single points. An adsorption energy is from the clean slab and the free atom, and is negative where the atom binds. Against 26 measured adsorption energies of metal atoms, nearly all on metals, r²SCAN+rVV10's median error is 26% (0.53 eV; always guessing the measured median gives 15%), and it binds too strongly in 21. That misses our mark of 10%."], "members": [{"member": "no strain", "r²SCAN+rVV10": -3.192, "rev-vdW-DF2": -3.451, "PBEsol": -4.089, "HSE06+D3(BJ)": -3.084}, {"member": "1.5% of biaxial tension", "r²SCAN+rVV10": -3.28, "rev-vdW-DF2": -3.538, "PBEsol": -4.171, "HSE06+D3(BJ)": -3.167}, {"member": "3% of biaxial tension", "r²SCAN+rVV10": -3.389, "rev-vdW-DF2": -3.642, "PBEsol": -4.278, "HSE06+D3(BJ)": -3.327}], "agreement": {"margin": 0.02, "all methods": {"on_each_member's_sign": {"agree": 3, "disagree": 0}, "on_each_pair's_order": {"agree": 3, "disagree": 0}}, "rev-vdW-DF2 against r²SCAN+rVV10": {"on_each_member's_sign": {"agree": 3, "disagree": 0}, "on_each_pair's_order": {"agree": 3, "disagree": 0}, "mean_difference": -0.257, "mean_absolute_difference_as_percent_of_the_mean_size": 7.8, "mean_absolute_difference_in_changes_between_members_as_percent_of_their_mean_size": 3.0}, "PBEsol against r²SCAN+rVV10": {"on_each_member's_sign": {"agree": 3, "disagree": 0}, "on_each_pair's_order": {"agree": 3, "disagree": 0}, "mean_difference": -0.892, "mean_absolute_difference_as_percent_of_the_mean_size": 27.1, "mean_absolute_difference_in_changes_between_members_as_percent_of_their_mean_size": 4.1}, "HSE06+D3(BJ) against r²SCAN+rVV10": {"on_each_member's_sign": {"agree": 3, "disagree": 0}, "on_each_pair's_order": {"agree": 3, "disagree": 0}, "mean_difference": 0.0943, "mean_absolute_difference_as_percent_of_the_mean_size": 2.9, "mean_absolute_difference_in_changes_between_members_as_percent_of_their_mean_size": 25.9}}}]}